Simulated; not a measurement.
{"formula": "B4TeO8", "space_group": "C2/c", "property": "refractive index and optical absorption", "method": {"name": "r²SCAN by independent particles, moved to HSE06's gap, without excitons, local fields, phonons or spin–orbit coupling", "program": "dft", "known_error": "In our tests on 54 crystals with direct gaps over 1.2 eV, it missed the refractive index measured below the gap by 3% on average, while Abbe numbers were about a quarter too high, and absorption near the edge was often only half the measured."}, "notes": ["If p, d or f levels of Te form a band edge, spin–orbit coupling mixes them, which can brighten a weak or forbidden transition, though not one that parity forbids.", "Coordinates of k are in the reciprocal axes of the conventional cell.", "The remaining notes are on the crystal's structure and ground state.", "The gap in r²SCAN is typically 20 to 30% too narrow, by our tests."], "caution": "Some of these results are doubtful; see the notes after them.", "values": {"refractive_index_at_long_wavelengths": 1.91, "electronic_permittivity": 3.64, "refractive_index_at_589_nm": 1.94, "refractive_index_at_589_nm_by_polarisation": {"along b": 1.86, "at 12° from c": 1.95, "at 36° from a": 2.0}, "birefringence_at_long_wavelengths": 0.132, "birefringence_at_589_nm": 0.145, "abbe_number": 42, "onset_of_direct_absorption_at_1_per_μm_eV": 5.69, "onset_above_band_gap_eV": 0.14, "onset_of_direct_absorption_at_10_per_μm_eV": 5.84, "direct_absorption_at_589_nm_per_μm": 0, "efficiency_of_an_ideal_solar_cell_0.5_μm_thick_by_direct_absorption_percent": 0.0}, "structure": {"cell": {"a": 15.735, "b": 4.236, "c": 7.444, "beta": 114.77}, "sites": [["B", "8f", 0.1409, 0.1788, 0.492], ["B", "8f", 0.1958, 0.3037, 0.1996], ["Te", "4e", 0, 0.5466, 0.25], ["O", "8f", 0.0487, 0.2698, 0.4795], ["O", "8f", 0.1315, 0.3076, 0.2986], ["O", "8f", 0.1583, 0.1475, 0.0151], ["O", "8f", 0.2158, 0.3544, 0.6646]], "relaxed_in": "r²SCAN", "starting_structure": "a guess, made by putting other elements into another crystal's structure, and relaxing or resizing it with learned potentials"}, "ground_state": {"method": "r²SCAN", "program": "dft", "energy_above_hull_meV_per_atom": 11, "magnetic_order": "none"}, "notes_on_the_results": {"notes": ["Every transition is moved up by 1.00 eV, which makes the least direct gap 5.64 eV, as in HSE06. The band gap in HSE06 is 5.55 eV, and without phonons nothing is absorbed between the two.", "The transition across r²SCAN's least direct gap, at the zone-boundary point k = (1, 0, 0), is forbidden or nearly so: its Kane energy 2|p|²/m is under 0.01 eV. The first transition at that point whose mean Kane energy is 1 eV or more lies 0.34 eV higher.", "The polarisations' onsets lie close together: their spread, from where one reaches 1 per μm to where all do, is 0.07 eV.", "Up to 13 eV, the mean ε₂, smoothed, has peaks of 3.1 at 6.2 eV and 5.8 at 7.7 eV.", "Spin–orbit coupling, which is left out, narrows the least direct gap by 0.09 eV, and may move the onsets by as much.", "The onsets share the error of HSE06's gap. In our tests on crystals other than halides to which it gave 4 to 6 eV, HSE06 missed 14 measured band gaps by 0.4 eV on average, nearly always too narrow, and 28 edges of absorption by as much, either way."]}, "run_times": {"this_property": ["HSE06 single point with band energies (26 atoms, 36 k-points, bands at 5 k-points): 38 s on 16 vCPUs (AMD EPYC).", "r²SCAN single point with independent-particle optics, 2 runs (26 atoms, 80 k-points): 25 s (1 k-point for the optics, 41 empty bands) and 11 min (59 empty bands) on 4 vCPUs (AMD EPYC).", "Together these used 56 vCPU-minutes."]}}